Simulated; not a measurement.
{"formula": "La6Ru2PtCl3", "space_group": "C2/m", "property": "orbital make-up of the electronic states", "method": {"name": "r²SCAN+rVV10, with Löwdin's projections of the states", "program": "our DFT code", "known_error": "In our tests on 61 crystals, our DFT code and VASP agreed within 0.05 eV on a centre and 1 point on a share nine times in ten, but another choice of orbitals often changes a share by 10 to 60% of itself, and typically moves a centre by 0.1 eV, or by 0.3 for an early metal's d and 0.7 for a metal's p."}, "notes": ["Our DFT code projects the states on free atoms' orbitals, made orthogonal by Löwdin's method, and our own script averages over energy, so counts and shares are approximate.", "A shell's centre is the mean energy of the middle 80% of its filled states, over all its element's atoms, and its marks are the means around their 10% and 90% points. Its count includes its share of the bonds, so a formally empty shell has one too.", "Energies are from the Fermi level, and states are counted down to −12 eV, or −17 for La 5d and Cl 3p. A shell may have gaps between its marks, so its centre is a mean and needn't be a level. Weight in a distant band can pull a mark far out, and the centre too.", "Densities of states are of both spins, and are converged to about 5%, except beside narrow peaks and in dips. Those at the Fermi level are averaged over about 0.1 eV, so beside a steep edge they take in its tail.", "The rest of the states lies in shells that aren't named, such as most elements' outer s, or in no orbital, as between the atoms. Most metals' empty p shells aren't projected on, so their neighbours' counts and shares take in part of that weight.", "The d shell of La is wide enough to take in part of the neighbours' states, so its weight in the filled states and at the Fermi level can be too high.", "The f shell of La is empty in the free atom, so its count is mixed in from other states, and its weight in the filled states and at the Fermi level depends much on the projection.", "These states are calculated without spin–orbit coupling, which would split Pt 5d."], "structure": {"cell": {"a": 7.135, "b": 12.363, "c": 7.924, "beta": 107.48}, "sites": [["La", "4i", 0.2762, 0, 0.7914], ["La", "8j", 0.2419, 0.1727, 0.2079], ["Ru", "4g", 0, 0.3337, 0], ["Pt", "2a", 0, 0, 0], ["Cl", "2d", 0, 0.5, 0.5], ["Cl", "4h", 0, 0.1694, 0.5]], "relaxed_in": "r²SCAN+rVV10", "starting_structure": "a calculated one from the Alexandria database"}, "values": {"filled_shells": {"La 5d": {"electrons_per_atom": 2.0, "centre_eV": -2.07, "lower_mark_eV": -5.4, "upper_mark_eV": -0.3}, "La 4f": {"electrons_per_atom": 0.2, "centre_eV": -2.02, "lower_mark_eV": -4.3, "upper_mark_eV": -0.6}, "Ru 4d": {"electrons_per_atom": 7.4, "centre_eV": -1.91, "lower_mark_eV": -2.6, "upper_mark_eV": -1.5}, "Pt 5d": {"electrons_per_atom": 8.9, "centre_eV": -3.78, "lower_mark_eV": -4.0, "upper_mark_eV": -3.1}, "Cl 3p": {"electrons_per_atom": 5.4, "centre_eV": -6.12, "lower_mark_eV": -6.5, "upper_mark_eV": -5.6}}, "states_at_the_fermi_level_per_eV_per_atom": 0.35, "mean_states_per_eV_per_atom_in_ranges_from_the_fermi_level": {"−1.5 to 0 eV": 0.48, "−0.3 to 0 eV": 0.47, "0 to 0.3 eV": 0.28, "0 to 1.5 eV": 0.76}, "shares_at_the_fermi_level_percent": {"La 5d": 67, "La 4f": 6, "Ru 4d": 4, "Cl 3p": 2, "Pt 5d": 1, "the rest": 20}, "states_at_the_fermi_level_per_eV_per_atom_of_its_element": {"La 5d": 0.48, "La 4f": 0.04, "Ru 4d": 0.083, "Pt 5d": 0.032, "Cl 3p": 0.029}}, "ground_state": {"method": "r²SCAN+rVV10", "program": "our DFT code", "energy_above_hull_meV_per_atom": 0, "magnetic_order": "none"}, "notes_on_the_results": {"notes": ["Within 1.5 eV of the Fermi level the density of states, per eV and atom and averaged over about 0.1 eV, is highest (1.95) at the lower end of that range. Within 1.5 eV of the Fermi level it is lowest (0.21) at −0.90 eV."]}, "run_times": {"this_property": ["Our DFT code, r²SCAN+rVV10 single point with density of states (12 atoms, 180 k-points, 1,089-point k-mesh for the density of states): 2.3 min on 16 vCPUs (Intel Xeon)."]}}